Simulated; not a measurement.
{"formula": "InAs", "space_group": "F-43m", "property": "a dopant's or impurity's charge states, levels and formation energy", "of": {"defect": "interstitial Ar"}, "series": ["Guests between the atoms in InAs (F-43m)", "Ar between the atoms in different crystals"], "results": {"r²SCAN+rVV10": {"method": {"name": "r²SCAN+rVV10 supercell at one k-point, searched from several starting structures in PBEsol, corrected for its size, and set against HSE06's band edges, with the energies of the states that are stable or nearly so from a larger supercell of 128 atoms at four k-points", "program": "VASP 6.6.1 for the supercells and the alignment of the band edges, and our DFT code for the host's permittivities, gap in HSE06 and competing phases, with our own scripts for the search, the relaxations and the size correction", "known_error": "As it's run here, against 10 measured levels of interstitials (all in Si or Ge), this method was 0.08 eV off on average, or 7% of the gap (18% at worst), where guessing mid-gap is 27% off. Any that it didn't find in the gap (2) count as at its edge. That passed our mark. For impurities of all sorts it missed our pass mark in Ge, since it lacked over a fifth of the levels and it often mistook the change from one guest to another: 29 levels were 24% of the gap off on average, and mostly too high. The tests of the method as it's run here weren't blind: the calculation, and our rules for which values count, were refined after results on those cases had been seen, though nothing was fitted to them. Formation energies were checked only for 8 interstitial 3d metals in Si, and were 0.43 eV (16%) from measured ones on average, and mostly too low.", "formation_energies": "They are VASP's, all lowered by 0.05 eV, which is our DFT code's difference from it on single points at a charge of 0, each with its own elements. That is because VASP's PAW files here are lighter."}, "values": {"host_band_gap_in_HSE06_eV": 0.43, "stable_charges": [0], "transition_levels": [], "formation_energy_with_fermi_level_at_valence_band_top_eV": {"0": 3.03}, "formation_energy_with_fermi_level_in_mid_gap_eV": 3.03, "growth_for_these_energies": {"favours_the_defect": "most", "chemical_potentials_from_elements_at_0_K_eV": {"Ar": 0.0}, "in_equilibrium_with": ["elemental Ar"]}}, "bader_charges": {"method": "Bader's partition of r²SCAN+rVV10's density in our DFT code, on VASP's structures and spins, in units of e. They are usually much smaller than formal charges.", "by_the_cell's_charge": {"0": {"guest": -0.14, "nearest_neighbours": [{"element": "In", "count": 4, "mean_charge": 0.86, "in_the_perfect_crystal": 0.84}, {"element": "As", "count": 6, "mean_charge": -0.84, "in_the_perfect_crystal": -0.84}]}}}, "second_code": {"method": "Our DFT code repeated the stable states in r²SCAN+rVV10 as single points on VASP's structures and spins, with its own PAW files and its own energies of the elements. It then searched each for a lower electronic state, with the spin free and the atoms held. The structures, the band edges, any change in a larger supercell and any hydrogen-like estimate are taken from the first calculation, so those aren't checked.", "formation_energy_from_the_elements_in_mid_gap": {"VASP_eV": 3.08, "dft_eV": 3.03, "difference_as_percent": -1.6}, "search_by_charge": {"0": "It found no state more than 0.05 eV lower."}}}, "HSE06": {"method": {"name": "HSE06 supercell at one k-point, with the atoms relaxed from where r²SCAN+rVV10 left them after a search in PBEsol, and corrected for its size, with r²SCAN+rVV10's changes of energy in a larger supercell of 128 atoms at four k-points", "program": "Our DFT code, after the semilocal runs in VASP 6.6.1, with our own scripts for the search, the relaxations and the size correction", "known_error": "As it's run here, against 9 measured levels of interstitials (all in Si or Ge), this method was 0.13 eV off on average, or 12% of the gap (28% at worst), where guessing mid-gap is 26% off. Any that it didn't find in the gap (2) count as at its edge. That missed our pass mark, since it lacked over a fifth of the levels. It gave no value for 1 more. For impurities of all sorts it missed our pass mark in Ge, since it lacked over a fifth of the levels and it often mistook the change from one guest to another: 30 levels were 24% of the gap off on average, and mostly too high. The tests of the method as it's run here weren't blind: the calculation, and our rules for which values count, were refined after results on those cases had been seen, though nothing was fitted to them."}, "values": {"host_band_gap_eV": 0.43, "stable_charges": [0], "transition_levels": []}}, "DD-RSH-CAM": {"method": {"name": "DD-RSH-CAM supercell at one k-point, with the atoms relaxed from where r²SCAN+rVV10 left them after a search in PBEsol, and corrected for its size, with r²SCAN+rVV10's changes of energy in a larger supercell of 128 atoms at four k-points", "program": "Our DFT code, after the semilocal runs in VASP 6.6.1, with our own scripts for the search, the relaxations and the size correction", "known_error": "As it's run here, against 9 measured levels of interstitials (all in Si or Ge), this method was 0.23 eV off on average, or 20% of the gap (54% at worst), and mostly too high, where guessing mid-gap is 26% off. Any that it didn't find in the gap (2) count as at its edge. That missed our pass mark, since it lacked over a fifth of the levels. It gave no value for 1 more. For impurities of all sorts it missed our pass mark in Ge, since it lacked over a fifth of the levels and it often mistook the change from one guest to another: 30 levels were 23% of the gap off on average, and mostly too high. The tests of the method as it's run here weren't blind: the calculation, and our rules for which values count, were refined after results on those cases had been seen, though nothing was fitted to them."}, "values": {"host_band_gap_eV": 0.53, "stable_charges": [0], "transition_levels": []}}}, "agreement": "The functionals r²SCAN+rVV10, HSE06 and DD-RSH-CAM agree that this defect stays neutral, with no donor or acceptor level. These results aren't independent: the hybrids start from r²SCAN+rVV10's structures and spins, or from each other's, and try no other charge, and r²SCAN+rVV10 takes HSE06's band edges.", "formation_energy_from_the_elements_in_mid_gap": {"about": "The guest comes from its element at 0 K, and any atom that it replaces returns to its own, so no compound limits their chemical potentials. The Fermi level is in the middle of HSE06's gap, and each method has its own lowest charge there. The elements have r²SCAN's structures and magnetic orders in each method, but for weak moments and moves worth under 0.05 eV, and any change that r²SCAN found in a larger supercell is added in each. Unless it's noted otherwise, the r²SCAN and rev-vdW-DF2 values are VASP's, shifted by our DFT code's difference from it on single points in r²SCAN. The HSE06 value comes from the same code and supercells as its levels, with no dispersion forces. The rev-vdW-DF2 value comes from single points in VASP on r²SCAN's structures and spins, at each charge within 0.5 eV of the lowest in r²SCAN. HSE06's and rev-vdW-DF2's formation energies haven't been checked against measurements.", "r²SCAN+rVV10": {"program": "VASP, shifted towards our DFT code", "charge": 0, "energy_eV": 3.03}, "HSE06": {"program": "our DFT code", "charge": 0, "energy_eV": 3.47, "by_charge_with_fermi_level_at_valence_band_top_eV": {"0": 3.47}}, "rev-vdW-DF2": {"program": "VASP, shifted towards our DFT code", "charge": 0, "energy_eV": 2.98}, "agreement": {"on_the_sign": "they agree", "spread_eV": 0.49, "spread_as_percent_of_the_mean_size": 16}}, "explaining_quantities": {"about": "These are for the first supercell, and the charges that came out stable, except those whose energy is only an estimate. Each functional relaxes from the last one's structure, and stops once it's predicted to gain under 8 meV more (16 in r²SCAN, after its first step), so distances may be a few hundredths of an Å off its own minimum, or still the last one's. One k-point can split bonds that should be equal, by as much as 6% for a soft centre in a narrow gap, and so a splitting of that size doesn't show a real distortion. A guest's move off its site may be false too. Orbitals are Kohn–Sham ones at the supercell's one k-point, which misses the band edges, and count from that functional's own valence-band top with no correction for the cell's charge, so they aren't transition levels. The nearest atoms needn't all be bonded.", "host_band_edges_on_r²SCAN+rVV10's_structure_with_the_mean_potentials_aligned": {"r²SCAN+rVV10": {"valence_band_top_eV": 0.0, "conduction_band_bottom_eV": 0.13}, "HSE06": {"valence_band_top_eV": -0.16, "conduction_band_bottom_eV": 0.26}}, "host_static_permittivity_in_HSE06_principal_values": [14.7, 14.7, 14.7], "r²SCAN+rVV10": {"moments_and_shares": "within VASP's atomic spheres", "by_charge": {"0": {"no_atom_moved_in_this_functional": true, "nearest_atoms_Å": {"In": [2.81, 2.81, 2.82, 2.82], "As": [3.07, 3.07, 3.08, 3.08, 3.08, 3.1]}, "largest_move_of_a_host_atom_Å": 0.19, "the_cell's_moment_μB": 0, "highest_filled_orbital": {"eV": -0.07, "percent_on_the_guest": 0}, "lowest_empty_orbital": {"eV": 1.56, "percent_on_the_guest": 0}}}}, "HSE06": {"moments_and_shares": "Hirshfeld's and Voronoi's, in our DFT code", "by_charge": {"0": {"nearest_atoms_Å": {"In": [2.81, 2.81, 2.82, 2.82], "As": [3.09, 3.09, 3.09, 3.09, 3.1, 3.11]}, "largest_move_of_a_host_atom_Å": 0.18, "the_cell's_moment_μB": 0, "highest_filled_orbital": {"eV": -0.13, "percent_on_the_guest": 0}, "lowest_empty_orbital": {"eV": 1.96, "percent_on_the_guest": 0}}}}, "DD-RSH-CAM": {"moments_and_shares": "Hirshfeld's and Voronoi's, in our DFT code", "by_charge": {"0": {"nearest_atoms_Å": {"In": [2.81, 2.81, 2.81, 2.82], "As": [3.08, 3.09, 3.09, 3.09, 3.09, 3.1]}, "largest_move_of_a_host_atom_Å": 0.18, "the_cell's_moment_μB": 0, "highest_filled_orbital": {"eV": -0.12, "percent_on_the_guest": 0}, "lowest_empty_orbital": {"eV": 2.04, "percent_on_the_guest": 0}}}}}, "structure": {"host": {"relaxed_in": "r²SCAN+rVV10", "relaxed_by": "our DFT code", "cell": {"a": 6.082}, "sites": [["In", "4a", 0, 0, 0], ["As", "4c", 0.25, 0.25, 0.25]], "starting_structure": "a measured one from the Crystallography Open Database"}, "defect_in_r²SCAN+rVV10": {"supercell_vectors_Å": [[9.123, 0.0, -9.123], [0.0, 9.123, -9.123], [9.123, 9.123, 0.0]], "the_16_nearest_atoms_from_the_guest_by_charge_Å": {"0": [["In", -1.62, 1.62, -1.63], ["In", 1.62, 1.63, 1.62], ["In", -1.63, -1.63, 1.63], ["In", 1.63, -1.64, -1.62], ["As", 0.0, 3.07, -0.01], ["As", 3.07, -0.01, -0.01], ["As", 0.0, -0.01, 3.08], ["As", -3.08, -0.02, 0.0], ["As", 0.0, -0.02, -3.08], ["As", 0.0, -3.1, 0.0], ["In", -1.52, 4.56, 1.52], ["In", -4.56, 1.5, 1.52], ["In", 1.52, 4.55, -1.53], ["In", -1.52, 1.51, 4.56], ["In", 4.56, -1.53, 1.51], ["In", 1.52, 1.5, -4.57]]}}}, "notes": {"on all the methods": ["Charges from +2 to −2 were calculated, in a supercell of 54 atoms whose images lie 12.9 Å apart. There, at one mean-value k-point, away from Γ, VASP relaxed 23 defect structures with PBEsol, and then, with r²SCAN+rVV10, the best at each charge that the defect held. A relaxation stops, often at its first step in the second functional, once it is predicted to gain under 4 meV more in the first or 8 meV in the second (16 after its first step), and that gain is counted. One that runs out of steps may have up to 50 meV left. The size correction (after Kumagai and Oba) uses a static permittivity of 14.7, from our DFT code's perturbation theory with HSE06. Of the structures in PBEsol, 12 began from random places, at a charge of 0. Where PBEsol left other forms near the best there, the lowest few were relaxed in r²SCAN+rVV10 too. That stage found no clearly lower state that is counted.", "Only its likeliest places and some random ones were calculated, so a lower one may have been missed.", "A guest that takes a host atom's site, and leaves that atom between the others, can count as this defect too, but the search often misses such forms. The values aren't compared with those of the two as separate defects, which may cost less.", "Only the nearest neighbours are listed, so longer bonds may be left out.", "Every value leaves out spin–orbit coupling, which in r²SCAN+rVV10 narrows the host's gap by 0.11 eV (80%).", "The host was relaxed with its symmetry kept. On a coarser k-mesh that both codes took, VASP's gap with the supercell's PAW files differs from our DFT code's in HSE06 by −0.006 eV (−1.5%), and in DD-RSH-CAM by −0.042 eV (−7.8%). The conduction-band bottom is set by our DFT code's gap, so depths below it from VASP's cells would change by as much against VASP's own.", "DD-RSH-CAM's share of exact exchange comes from the electronic permittivity in HSE06, since r²SCAN nearly closes the gap, and wasn't made self-consistent. Fitted to the screening in the random-phase approximation on r²SCAN's bands, its inverse range is 1.17 Å⁻¹.", "Spin–orbit coupling closes the host's gap in r²SCAN, or nearly does, and may invert its bands, so that gap's change may understate how far the edges move.", "The search can still miss a lower structure. In 91 settled defects of a random sample, twelve further random starting structures at each charge that they held lowered the least energy at some Fermi level by over 0.1 eV in 11, in r²SCAN's first supercell. The median of those falls was 0.4 eV (17% of the gap), and the largest 1.9 eV. Counting unstable charges too, 27 of 424 states fell by over 0.1 eV. This record's values include no such further random structures.", "To scale any error here, 0.1 eV is 23% of this crystal's gap in HSE06. The tests and other runs of ours that the methods' notes cite mostly used earlier builds of the programs."], "on r²SCAN+rVV10": ["Aligned by the mean electrostatic potential, HSE06's valence-band top lies 0.16 eV below r²SCAN+rVV10's, and its conduction-band bottom 0.14 eV above r²SCAN+rVV10's, whose gap is 0.13 eV with the supercell's settings. Unless it is said below, a deep level stays put while those edges move, so its depth changes by that edge's shift.", "With r²SCAN+rVV10, VASP also relaxed the states that are stable or nearly so in a larger supercell, of 128 atoms whose images lie 17.2 Å apart, and corrected them likewise. That changed their energies by −0.06 eV at 0. In that cell they and the perfect crystal were last relaxed with four k-points in place of one, which by itself changed their energies by up to 0.01 eV. The results include those changes, while the structures are the first cell's. Any other charge takes the change of the nearest one that was repeated. Counting from the valence-band top, the first cell alone gave no level in the gap.", "The defect is neutral at every Fermi level, with no level in the gap.", "At a charge of 0, it has 4 In at 2.82 Å and 6 As at 3.08 Å.", "The chemical potentials rest on energies at 0 K in r²SCAN+rVV10, by our DFT code, of the elements, the host and any competing phases, each relaxed within its symmetry and searched for lower magnetic states in small cells. Those phases were picked from lists of known and predicted crystals by earlier calculations and learned potentials' estimates, so one may have been missed. Unmeasured cells that seem to be only the host with a little of the guest weren't counted."], "on HSE06": ["Our DFT code then relaxed the perfect cell and one of the defect's structures in HSE06, on the same lattice but without dispersion forces. The perfect cell's atoms hardly moved. The valence-band top is the perfect cell's highest level, moved by HSE06's step from its k-point to the true top, and the gap of 0.4 eV is HSE06's by our DFT code.", "At each structure's end our DFT code searched for a lower electronic state, with the net spin free. The atoms were held in that search, so it can miss a state that is lower only once they have moved. For the states that count it found none more than 0.03 eV lower.", "With r²SCAN+rVV10, VASP also relaxed the states that are stable or nearly so in a larger supercell, of 128 atoms whose images lie 17.2 Å apart, and corrected them likewise. That changed their energies by −0.06 eV at 0. In that cell they and the perfect crystal were last relaxed with four k-points in place of one, which by itself changed their energies by up to 0.01 eV. HSE06 wasn't run in that cell, and its energies at those charges are given the same changes. Any other charge takes the change of the nearest one that was repeated.", "The defect is neutral at every Fermi level, with no level found in the gap. No positive state was found to be stable in the gap. No negative state was found to be stable in the gap.", "Counting from the valence-band top, the study from r²SCAN+rVV10's energies, in the same gap, has no level in the gap.", "At a charge of 0, it has 4 In at 2.81 Å and 6 As at 3.09 Å.", "The defect's own relaxation in HSE06 gained 0.01 eV at 0."], "on DD-RSH-CAM": ["Our DFT code then relaxed the perfect cell and one of the defect's structures in DD-RSH-CAM, on the same lattice but without dispersion forces. The perfect cell's atoms hardly moved. The valence-band top is the perfect cell's highest level, moved by DD-RSH-CAM's step from its k-point to the true top, and the gap of 0.5 eV is DD-RSH-CAM's by our DFT code. DD-RSH-CAM's share of exact exchange falls from 100% at short range to 8% at long range, which is the inverse of the crystal's electronic permittivity, and is half way between at 0.4 Å.", "At each structure's end our DFT code searched for a lower electronic state, with the net spin free. The atoms were held in that search, so it can miss a state that is lower only once they have moved. For the states that count it found none more than 0.03 eV lower.", "With r²SCAN+rVV10, VASP also relaxed the states that are stable or nearly so in a larger supercell, of 128 atoms whose images lie 17.2 Å apart, and corrected them likewise. That changed their energies by −0.06 eV at 0. In that cell they and the perfect crystal were last relaxed with four k-points in place of one, which by itself changed their energies by up to 0.01 eV. DD-RSH-CAM wasn't run in that cell, and its energies at those charges are given the same changes. Any other charge takes the change of the nearest one that was repeated.", "The defect is neutral at every Fermi level, with no level found in the gap. No positive state was found to be stable in the gap. No negative state was found to be stable in the gap.", "Counting from the valence-band top, the study from r²SCAN+rVV10's energies, in HSE06's gap of 0.4 eV, has no level in the gap.", "At a charge of 0, it has 4 In at 2.81 Å and 6 As at 3.09 Å.", "The defect's own relaxation in DD-RSH-CAM gained 0.00 eV at 0."]}, "run_times": ["HSE06 single point, with a search for lower states, in our DFT code (54 atoms): 222 s on 8 vCPUs (AMD EPYC).", "HSE06 relaxation, with a search for lower states, in our DFT code (54 atoms): 117 s on 8 vCPUs (AMD EPYC).", "HSE06 band edges of the host in our DFT code (2 atoms): 5 s on 16 vCPUs (AMD EPYC).", "HSE06 relaxation, with a search for lower states, in our DFT code (55 atoms): 12 s on one H200.", "DD-RSH-CAM single point, with a search for lower states, in our DFT code (54 atoms): 244 s on 8 vCPUs (AMD EPYC).", "DD-RSH-CAM relaxation, with a search for lower states, in our DFT code (54 atoms): 112 s on 8 vCPUs (AMD EPYC).", "DD-RSH-CAM band edges of the host in our DFT code (2 atoms): 6 s on 16 vCPUs (AMD EPYC).", "DD-RSH-CAM relaxation, with a search for lower states, in our DFT code (55 atoms): 20 s on one H200.", "HSE06 single point of a reference in our DFT code (1 atoms): 5 s on 8 vCPUs (AMD EPYC).", "r²SCAN+rVV10 single point, with a search for lower states, in our DFT code, 2 runs (54 to 55 atoms): 44 to 103 s each on 8 vCPUs (AMD EPYC, Intel Xeon).", "r²SCAN+rVV10 single point of a reference in our DFT code (1 atoms): 11 s on 8 vCPUs (Intel Xeon)."]}